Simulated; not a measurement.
{"formula": "ZnGa6Al2", "space_group": "P-6m2", "property": "orbital make-up of the electronic states", "method": {"name": "r²SCAN, with Löwdin's projections of the states", "program": "our DFT code", "known_error": "In our tests on 61 crystals, our DFT code and VASP agreed within 0.05 eV on a centre and 1 point on a share nine times in ten, but another choice of orbitals often changes a share by 10 to 60% of itself, and typically moves a centre by 0.1 eV, or by 0.3 for an early metal's d and 0.7 for a metal's p."}, "notes": ["Our DFT code projects the states on free atoms' orbitals, made orthogonal by Löwdin's method, and our own script averages over energy, so counts and shares are approximate.", "A shell's centre is the mean energy of the middle 80% of its filled states, over all its element's atoms, and its marks are the means around their 10% and 90% points. Its count includes its share of the bonds, so a formally empty shell has one too.", "In our tests against measurement (in arXiv:1505.05245 and arXiv:2007.11150), r²SCAN put the d states of Zn and Cd 1.6 to 3.2 eV too high.", "Energies are from the Fermi level, and states are counted down to −17 eV. A shell may have gaps between its marks, so its centre is a mean and needn't be a level. Weight in a distant band can pull a mark far out, and the centre too.", "Densities of states are of both spins, and are converged to about 5%, except beside narrow peaks and in dips. Those at the Fermi level are averaged over about 0.1 eV, so beside a steep edge they take in its tail.", "The rest of the states lies in shells that aren't named, such as most elements' outer s, or in no orbital, as between the atoms. Most metals' empty p shells aren't projected on, so their neighbours' counts and shares take in part of that weight."], "structure": {"cell": {"a": 2.865, "c": 21.673}, "sites": [["Zn", "1a", 0, 0, 0], ["Ga", "2g", 0, 0, 0.2238], ["Ga", "2g", 0, 0, 0.4392], ["Ga", "2h", "1/3", "2/3", 0.1073], ["Al", "2h", "1/3", "2/3", 0.3328]], "relaxed_in": "r²SCAN", "starting_structure": "a calculated one from the Alexandria database"}, "values": {"filled_shells": {"Zn 3d": {"electrons_per_atom": 10.0, "centre_eV": -7.73, "lower_mark_eV": -8.2, "upper_mark_eV": -7.3}, "Ga 4s": {"electrons_per_atom": 1.2, "centre_eV": -5.36, "lower_mark_eV": -10.2, "upper_mark_eV": -1.1}, "Ga 4p": {"electrons_per_atom": 1.9, "centre_eV": -4.46, "lower_mark_eV": -9.4, "upper_mark_eV": -0.8}, "Al 3p": {"electrons_per_atom": 1.9, "centre_eV": -4.72, "lower_mark_eV": -9.6, "upper_mark_eV": -0.8}}, "states_at_the_fermi_level_per_eV_per_atom": 0.39, "mean_states_per_eV_per_atom_in_ranges_from_the_fermi_level": {"−1.5 to 0 eV": 0.35, "−0.3 to 0 eV": 0.36, "0 to 0.3 eV": 0.37, "0 to 1.5 eV": 0.4}, "shares_at_the_fermi_level_percent": {"Ga 4p": 49, "Ga 4s": 20, "Al 3p": 15, "the rest": 17}, "states_at_the_fermi_level_per_eV_per_atom_of_its_element": {"Zn 3d": 0.01, "Ga 4s": 0.12, "Ga 4p": 0.29, "Al 3p": 0.26}}, "ground_state": {"method": "r²SCAN", "program": "our DFT code", "energy_above_hull_meV_per_atom": 129, "magnetic_order": "none"}, "notes_on_the_results": {"notes": ["Within 1.5 eV of the Fermi level the density of states, per eV and atom and averaged over about 0.1 eV, is highest (0.45) at +1.05 eV. Within 1.5 eV of the Fermi level it is lowest (0.31) at −0.85 eV."]}, "run_times": {"this_property": ["Our DFT code, r²SCAN single point with density of states (9 atoms, 588 k-points, 2,028-point k-mesh for the density of states): 17 s on 16 vCPUs (AMD EPYC)."]}}